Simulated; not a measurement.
{"formula": "Na2YHgF8", "space_group": "P-1", "property": "magnetic ordering temperature, exchange couplings and magnons", "method": {"name": "r²SCAN linear response, with a classical Monte Carlo", "program": "The DFT code and UppASD 6.0.2", "known_error": "Our tests had too few crystals with such spins to give its error."}, "notes": ["These values belong to the calculated collinear order, which may well not be the real one, and another order would have others.", "The spins are turned slightly, with all the electrons free to relax, and the energy is mapped on E = −Σ J e·e over pairs of unit vectors, so a positive J favours parallel spins.", "The response is on a k-mesh of 108 points, with 252 empty bands and a smearing of 0.05 eV.", "The Curie–Weiss temperature is much rougher than an ordering temperature, and can have the wrong sign where couplings compete.", "An element's sites are numbered as they come in the structure.", "The values leave out spin–orbit coupling.", "The remaining notes are on the crystal's structure and ground state.", "r²SCAN can choose the wrong magnetic order, or give one to a crystal that really has none."], "caution": "Some of these results are doubtful; see the notes after them.", "structure": {"cell": {"a": 3.815, "b": 5.432, "c": 7.742, "alpha": 86.8, "beta": 90.1, "gamma": 87.43}, "sites": [["Na", "2i", 0.4987, 0.503, 0.2469], ["Y", "1a", 0, 0, 0], ["Hg", "1b", 0, 0, 0.5], ["F", "2i", 0.0205, 0.2621, 0.7741], ["F", "2i", 0.0334, 0.2091, 0.2623], ["F", "2i", 0.4381, 0.7593, 0.4887], ["F", "2i", 0.4983, 0.7703, 0.9759]], "relaxed_in": "r²SCAN", "starting_structure": "a calculated one from the Alexandria database"}, "values": {"neel_temperature_K": null}, "ground_state": {"method": "r²SCAN", "program": "dft", "energy_above_hull_meV_per_atom": 47, "magnetic_order": "antiferromagnetic", "kind_of_order_is_decided_in_this_method": false}, "notes_on_the_results": {"notes": ["None of the figures below is given as a value, since its spins lie on molecules or small clusters, whose atoms turn together, and the model takes each atom for a spin of its own.", "In this calculation it is an insulator. Its spins are Hg 0.64 and F3 0.17 μB, with what they induce around them. The moment on F2 (0.16 μB) counts as induced, and not as a spin.", "The chief couplings in meV, each with the first atom's number of such neighbours and how their spins lie: Hg–F3 +101.8 (2 at 2.08 Å, parallel), −0.8 (2 at 2.56 Å, parallel); F3–F3 −1.0 (1 at 2.69 Å, parallel), +1.4 (1 at 2.83 Å, opposed), +0.29 (2 at 3.81 Å, parallel), +10.5 (1 at 4.16 Å, parallel); Hg–Hg +3.3 (2 at 3.81 Å, parallel).", "All of one atom's couplings add up to: Hg +211, F3 +110 meV. In such a sum each counts as positive where it favours this order. The model fades them out between 7 and 14 Å, and each sum is of the faded ones, though the chief couplings are given whole. In the model, parallel spins lie 0.10 meV per spin above this order, with the structure held.", "In the model this order is stable against every small turn, so no spiral, canting or other order lies lower.", "In a classical Monte Carlo (UppASD) it is disordered even at a twenty-fifth of the 586 K of mean field, so no ordering temperature or magnons are given. Its couplings of over a twentieth of the strongest join the spins only into small groups. The Curie–Weiss temperature is +385 K for these classical spins.", "With the same couplings, quantum spins that all had one S would have mean-field and Curie–Weiss temperatures (S + 1)/S times as large as these classical ones. But the model's moments differ in size, and if the real spins do too, no such factor holds.", "The remaining notes are on the crystal's structure and ground state.", "The magnetic order is undecided, since the lowest states are too close to rank with confidence.", "The gap depends on the order: in r²SCAN and on the same k-points, another state, with a net moment of 1.0 μB per formula unit, has a gap that is 0.10 eV narrower.", "At its size, the gap in r²SCAN is typically 20 to 40% too narrow, by our tests, and can be under half the real one."]}, "run_times": {"this_property": ["r²SCAN single point (24 atoms, 60 k-points, spin-polarised, light settings): 11 s on 16 vCPUs (Intel Xeon).", "r²SCAN single point with exchange couplings (24 atoms, 108 k-points, spin-polarised): 43 min on 16 vCPUs (Intel Xeon).", "UppASD, classical Heisenberg Monte Carlo temperature scan with the model's ground state and spin waves (6 spins and 650 couplings per cell, supercells of some thousands of spins): 8 s on 16 vCPUs (AMD EPYC).", "Together these used 12 vCPU-hours."]}}